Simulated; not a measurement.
{"formula": "Li4NiMn3(PO4)4", "space_group": "Pm", "property": "relaxed structure and formation energy", "method": {"name": "r²SCAN+U (U = 2.4 eV on Ni and 1.7 eV on Mn)", "program": "dft", "known_error": "On oxides and halides with a U in our tests, it missed measured formation enthalpies by 0.03 eV per atom and volumes by 1% on average. Its competing phases and elements may have used any of our builds. Put on one zero, their energies agreed within 0.13 meV per atom in nine of ten, but about one magnetic run in fifty ended in another state."}, "notes": ["A learned potential took the relaxation's first steps, and DFT finished it. No distortion of lower symmetry was looked for, except any that an order of spins or orbitals brings, so the crystal may be unstable against one.", "The hull is built from a list of measured and predicted phases of these elements, in the same method. Most of those were relaxed by a learned potential and then loosely by DFT, which in a few left the potential's cell as it was.", "The energies of the metals with a U, and of O₂, F₂ and Cl₂, each have a shift that is fitted to measured formation enthalpies.", "A label such as Li1 counts that element's sites, in the structure's order.", "The formation energy is relative to bcc Li, Ni's fitted energy, Mn's fitted energy, black P (measured enthalpies usually start from red P or else from white P, which lies higher) and O₂'s fitted energy.", "Our list of phases has no other structure of this formula, so none was compared.", "The relaxed crystal is itself among the listed phases, one from the Materials Project.", "In our tests on oxides, the gap in r²SCAN with a U missed measured ones by 0.5 eV on average, and was about as often too wide as too narrow.", "r²SCAN+U can choose the wrong magnetic order, or give one to a crystal that really has none."], "values": {"formation_energy_eV_per_atom": -2.463, "energy_above_hull_meV_per_atom": 3, "band_gap_eV": 2.97, "gap_is_direct": true, "least_direct_gap_eV": 2.97, "density_g_per_cm3": 3.56, "volume_Å3_per_atom": 10.53, "magnetic_order": "ferrimagnetic", "kind_of_order_is_decided_in_this_method": true, "net_moment_μB_per_formula_unit": 3.0, "dimensions_of_bonding": 3, "is_polar": true, "nearest_neighbours_Å": {"P–O": 1.52, "Ni–O": 2.05, "Li–O": 2.07, "Mn–O": 2.12}, "neighbours": {"Li1 and Li2": "6 O at 2.07 to 2.24 Å [LiO₆ octahedron, angles 72 to 109°]", "Ni": "6 O at 2.05 to 2.16 Å [NiO₆ octahedron, angles 69 to 116°]", "Mn1, Mn2 and Mn3": "6 O at 2.12 to 2.28 Å [MnO₆ octahedron, angles 65 to 116°]", "P1, P2, P3 and P4": "4 O at 1.52 to 1.56 Å", "O1, O3, O5, O6, O7 and O8": "1 P at 1.52 to 1.54 Å, 2 Li at 2.07 to 2.21 Å and 1 Mn at 2.13 to 2.25 Å", "O2 and O4": "1 P at 1.53 to 1.54 Å, 1 Ni at 2.05 to 2.13 Å and 2 Li at 2.11 to 2.24 Å", "O9 and O11": "1 P at 1.56 Å, 1 Ni at 2.10 to 2.16 Å, 1 Li at 2.12 to 2.13 Å and 1 Mn at 2.12 to 2.26 Å", "O10 and O12": "1 P at 1.56 Å, 2 Mn at 2.12 to 2.28 Å and 1 Li at 2.13 to 2.16 Å"}, "shortest_distances_of_other_pairs_Å": {"Li–Li": 3.01, "Li–Mn": 3.21, "Li–Ni": 3.22, "Ni–Mn": 3.86, "Mn–Mn": 3.87}, "lowest_mixture_of_other_formulas": [{"formula": "LiMnPO4", "space_group": "Pnma", "share_of_atoms": 0.75, "formation_energy_eV_per_atom": -2.533, "structure_is_from": "the Materials Project"}, {"formula": "LiNiPO4", "space_group": "Cmcm", "share_of_atoms": 0.25, "formation_energy_eV_per_atom": -2.263, "structure_is_from": "the Materials Project"}], "energy_above_that_mixture_meV_per_atom": 3}, "structure": {"cell": {"a": 4.717, "b": 6.044, "c": 10.341, "beta": 90.01}, "sites": [["Li", "2c", 0, 0.2511, 0], ["Li", "2c", 0.4984, 0.2489, 0.5083], ["Ni", "1a", 0.0226, 0, 0.7258], ["Mn", "1a", 0.4758, 0, 0.2251], ["Mn", "1b", 0.5281, 0.5, 0.7818], ["Mn", "1b", 0.9708, 0.5, 0.2863], ["P", "1a", 0.5926, 0, 0.9055], ["P", "1a", 0.9127, 0, 0.419], ["P", "1b", 0.0865, 0.5, 0.5962], ["P", "1b", 0.4094, 0.5, 0.0944], ["O", "1a", 0.2352, 0, 0.4129], ["O", "1a", 0.2693, 0, 0.8983], ["O", "1a", 0.7076, 0, 0.045], ["O", "1a", 0.7924, 0, 0.5579], ["O", "1b", 0.2155, 0.5, 0.4591], ["O", "1b", 0.2867, 0.5, 0.9562], ["O", "1b", 0.7325, 0.5, 0.0976], ["O", "1b", 0.7636, 0.5, 0.5968], ["O", "2c", 0.2167, 0.295, 0.6663], ["O", "2c", 0.2764, 0.2969, 0.1641], ["O", "2c", 0.7331, 0.2012, 0.8364], ["O", "2c", 0.7771, 0.2017, 0.3484]], "relaxed_in": "r²SCAN+U (U = 2.4 eV on Ni and 1.7 eV on Mn)", "before_relaxation": {"source": "a calculated one from the Materials Project", "space_group": "Pm", "cell": {"a": 4.768, "b": 6.101, "c": 10.433, "beta": 90.1}, "sites": [["Li", "2c", 0, 0.25, 0], ["Li", "2c", 0.4987, 0.2495, 0.5032], ["Ni", "1a", 0.0191, 0, 0.7233], ["Mn", "1a", 0.4734, 0, 0.2213], ["Mn", "1b", 0.5272, 0.5, 0.7804], ["Mn", "1b", 0.9718, 0.5, 0.2839], ["P", "1a", 0.5918, 0, 0.9045], ["P", "1a", 0.9124, 0, 0.4132], ["P", "1b", 0.0864, 0.5, 0.5949], ["P", "1b", 0.409, 0.5, 0.0929], ["O", "1a", 0.2341, 0, 0.406], ["O", "1a", 0.2694, 0, 0.8984], ["O", "1a", 0.708, 0, 0.0439], ["O", "1a", 0.795, 0, 0.5523], ["O", "1b", 0.2131, 0.5, 0.4574], ["O", "1b", 0.2873, 0.5, 0.9547], ["O", "1b", 0.7313, 0.5, 0.0969], ["O", "1b", 0.7641, 0.5, 0.5962], ["O", "2c", 0.2172, 0.295, 0.6646], ["O", "2c", 0.2751, 0.2977, 0.1625], ["O", "2c", 0.7321, 0.201, 0.8355], ["O", "2c", 0.7757, 0.2014, 0.3431]]}}, "notes_on_the_results": {"notes": ["Through its 6 O, Li1 shares edges with 2 Li, 1 Ni, 1 Mn and 2 P, and corners with 4 Mn and 2 P. Through its 6 O, Li2 shares edges with 2 Li, 2 Mn and 2 P, and corners with 2 Ni, 2 Mn and 2 P. Through its 6 O, Ni shares edges with 2 Li and 1 P, and corners with 4 Li, 4 Mn and 4 P. Through their 6 O, Mn1 and Mn3 each share edges with 2 Li and 1 P, and corners with 4 Li, 4 Mn (Mn–O–Mn 124 to 125°) and 4 P. Through its 6 O, Mn2 shares edges with 2 Li and 1 P, and corners with 4 Li, 4 Ni and 4 P. Through its 4 O, each P shares edges with 2 Li, 0 to 1 Ni and 0 to 1 Mn, and corners with 2 Li, 0 to 2 Ni and 2 to 4 Mn.", "Occupations of the d shells' natural orbitals, out of 1 for each spin, with U = 1.7 eV on Mn and 2.4 eV on Ni: Ni, majority 1.00 × 5 and minority 1.00 × 3, 0.12, 0.11; Mn1, majority 1.00 × 3, 0.99 × 2 and minority 0.08 × 2, 0.03, 0.02 × 2; Mn2, majority 1.00 × 3, 0.99 × 2 and minority 0.08 × 2, 0.03, 0.02 × 2; Mn3, majority 1.00 × 3, 0.99 × 2 and minority 0.08, 0.07, 0.03, 0.02 × 2.", "The band gap is direct, at the zone-boundary point k = (0, 0.5, 0). Both edges of the gap belong to the majority spin. The conduction bands are as low at the zone-boundary point k = (0.5, 0.5, 0), to within 0.01 eV. Here k is in the reciprocal axes of the conventional cell."]}, "run_times": {"relaxation_and_ground_state": ["The learned potential PET-OMat, first guess at the structure, which DFT may not use (28 atoms): 12 s on 4 vCPUs (AMD EPYC).", "r²SCAN+U single point, 31 runs (spin-polarised): from 10 s (56 atoms, 12 k-points, light settings) to 62 s (56 atoms, 60 k-points) on 16 vCPUs, summing to 8.6 min.", "r²SCAN+U single point, 12 runs (28 atoms, spin-polarised, light settings): from 14 s to 28 s (both of those: 24 k-points) on 4 vCPUs (AMD EPYC), summing to 4.0 min.", "r²SCAN+U relaxation (28 atoms, 36 k-points, spin-polarised, 5 steps): 23 s on 16 vCPUs (AMD EPYC).", "r²SCAN+U single point with band energies, 3 runs (28 atoms, 120 k-points, spin-polarised): from 31 s (bands at 9 k-points) to 63 s (bands at 95 k-points) on 16 vCPUs (AMD EPYC), summing to 2.3 min.", "Together these used 3.3 vCPU-hours."]}}